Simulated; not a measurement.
{"formula": "SrGa2Si2O8", "space_group": "C2/c", "property": "point defect", "of": {"defect": "Ga on Sr's site"}, "method": {"name": "HSE06 supercell at one k-point, with the atoms held where r²SCAN left them after a search in PBEsol, and corrected for its size", "program": "VASP 6.6.1, with our DFT code for the band gap and the permittivities, and pydefect 0.10.1 for the correction"}, "notes": ["Charges from +1 to −1 were calculated, in a supercell of 104 atoms whose images lie 11.8 Å apart. There, at one mean-value k-point, away from Γ, VASP relaxed 13 defect structures with PBEsol, and then, with r²SCAN, the best at each charge that the defect held. A relaxation stops, often at its first step in the second functional, once it is predicted to gain under 4 meV more in the first or 8 meV in the second, and that gain is counted. One that runs out of steps may have up to 50 meV left. The size correction (after Kumagai and Oba) uses a static permittivity of 5.7 to 10.9 by axis.", "Only the nearest neighbours are listed, so longer bonds may be left out.", "The remaining notes are on the crystal's structure and ground state.", "A real form can lie above another if it is made at high pressure or temperature. DFT can also misrank two forms, as r²SCAN puts rutile above anatase, and hcp Co above bcc.", "The gap in r²SCAN is typically 20 to 30% too narrow, by our tests."], "caution": "Some of these results are doubtful; see the notes after them.", "values": {"host_band_gap_eV": 5.86, "stable_charges": [1, -1], "transition_levels": [{"charges": "+1/-1", "above_valence_band_eV": 3.22, "below_conduction_band_eV": 2.64}]}, "structure": {"cell": {"a": 13.253, "b": 13.169, "c": 8.504, "beta": 99.93}, "sites": [["Sr", "8f", 0.1842, 0.2463, 0.1993], ["Ga", "8f", 0.0799, 0.3735, 0.5242], ["Ga", "8f", 0.1301, 0.0713, 0.8804], ["Si", "8f", 0.0792, 0.1396, 0.508], ["Si", "8f", 0.1444, 0.4215, 0.9021], ["O", "8f", 0.0439, 0.1339, 0.9973], ["O", "8f", 0.059, 0.3743, 0.9977], ["O", "8f", 0.1076, 0.2503, 0.4405], ["O", "8f", 0.1189, 0.0647, 0.3795], ["O", "8f", 0.1356, 0.4568, 0.392], ["O", "8f", 0.1414, 0.1267, 0.6884], ["O", "8f", 0.1474, 0.3712, 0.729], ["O", "8f", 0.2503, 0.3751, 0.0061]], "relaxed_in": "r²SCAN", "starting_structure": "a measured one from the Crystallography Open Database"}, "ground_state": {"method": "r²SCAN", "program": "our DFT code", "energy_above_hull_meV_per_atom": 19, "magnetic_order": "none"}, "notes_on_the_results": {"notes": ["VASP then ran HSE06 on three of the defect's structures and on the perfect cell, with the atoms held. Those are the states that were stable in r²SCAN or might become so, and the hybrid hasn't tested any other charge. The valence-band top is the perfect cell's highest level, moved by r²SCAN's step from its k-point to the true top, and the gap of 5.9 eV is HSE06's by our DFT code.", "As the Fermi level rises through the gap, the defect's charge goes from +1 to −1. (+1/−1) lies 3.22 eV above the valence-band top and 2.64 eV below the conduction-band bottom. It takes more than one electron at once (negative U), and there the charge 0 lies 0.24 eV higher.", "Counting from the valence-band top, the study from r²SCAN's energies, in the same gap, has (+1/−1) at 3.26 eV.", "At a charge of +1, it has 5 O at 1.90 to 2.08 Å, where Sr had 7 O at 2.44 to 2.88 Å (of which 3 O are now 3.87 to 4.23 Å away), and lies 1.3 Å off the site, and one O atom has moved 1.1 Å towards the defect's site. At a charge of −1, it has 4 O at 2.30 to 2.89 Å, where Sr had 7 O at 2.44 to 2.88 Å (of which 3 O are now 2.86 to 3.26 Å away).", "HSE06 often makes so wide a gap too narrow, by a few tenths of an eV or, in the widest, by over 2 eV, so levels may lie further from one edge or both than is given, and one just inside the true gap may be missed.", "The remaining notes are on the crystal's structure and ground state.", "The crystal lies 19 meV per atom above another structure of this formula, one from the Materials Project in space group P2_1/c."], "on_the_method": {"known_error": "This sort of defect wasn't checked systematically, but donors' levels deeper than 0.1 eV were 0.3 eV from measured ones on average, and anion vacancies' 0.5 eV."}}, "run_times": {"this_property": ["Our DFT code, r²SCAN single point (52 atoms, 18 k-points): 10 s on 16 vCPUs (AMD EPYC).", "Our DFT code, HSE06 single point (52 atoms, 8 k-points): 2.1 min on 32 vCPUs (AMD EPYC).", "Our DFT code, r²SCAN single point with band energies (52 atoms, 36 k-points, bands at 4 k-points): 16 s on 16 vCPUs (AMD EPYC).", "Our DFT code, r²SCAN DFPT Γ-point phonons, permittivity and Born charges with their ground state (52 atoms, 18 k-points, further k-points of its own for the field's response): 3.8 min on 16 vCPUs (AMD EPYC).", "pydefect, finite-size charge corrections, 13 runs: 2 to 4 s each on 4 vCPUs, summing to 38 s.", "Its runs, timed or not, include those on the perfect crystal, and the semilocal search for the defect's structures."]}}